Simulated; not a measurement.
{"formula": "Cs2MgHgI6", "space_group": "P1", "property": "relaxed structure and formation energy", "method": {"name": "r²SCAN+rVV10", "program": "our DFT code"}, "notes": ["A learned potential took the relaxation's first steps, and DFT finished it. No distortion of lower symmetry was looked for, except any that an order of spins or orbitals brings, so the crystal may be unstable against one.", "The values with spin–orbit coupling rest on a further run, with no atom moved. All the others leave it out. In our tests on six compounds, our DFT code and VASP differed by 0.01 eV per atom on average in the coupling's effect on the formation energy.", "The hull is built from a list of measured and predicted phases of these elements, in the same method. Most of those were relaxed by a learned potential and then loosely by DFT, which in a few left the potential's cell as it was.", "A label such as Cs1 counts that element's sites, in the structure's order.", "The formation energy is relative to bcc Cs, hcp Mg, solid Hg and solid I₂.", "Our list of phases has no other structure of this formula, so none was compared.", "The gap of a halide in r²SCAN+rVV10 is typically 25 to 35% too narrow, by our tests.", "With spin–orbit coupling a gap in r²SCAN+rVV10 is usually too narrow, so it needn't be nearer the real one than the gap without."], "values": {"formation_energy_eV_per_atom": -1.179, "energy_above_hull_meV_per_atom": 30, "cohesive_energy_eV_per_atom": 2.46, "band_gap_eV": 2.65, "gap_is_direct": true, "least_direct_gap_eV": 2.65, "density_g_per_cm3": 4.53, "volume_Å3_per_atom": 45.9, "magnetic_order": "none", "formation_energy_with_spin_orbit_eV_per_atom": -1.168, "band_gap_with_spin_orbit_eV": 2.37, "least_direct_gap_with_spin_orbit_eV": 2.37, "dimensions_of_bonding": 3, "is_polar": true, "nearest_neighbours_Å": {"Mg–I": 2.68, "Hg–I": 2.73, "Cs–I": 3.8}, "neighbours": {"Cs1": "9 I (8 at 3.80 to 4.21 and 1 at 4.72 Å) and 2 Mg at 4.24 and 4.60 Å [1 more I at 5.10 Å]", "Cs2": "8 I at 3.85 to 4.16 Å [1 more I at 4.77 Å]", "Mg": "4 I at 2.68 to 2.76 Å [MgI₄ tetrahedron, angles 93 to 119°]", "Hg": "4 I at 2.73 to 2.94 Å [HgI₄, with angles of 87 to 128°]", "I1 and I3": "1 Mg at 2.68 to 2.71 Å and 3 Cs at 3.80 to 4.16 Å", "I2": "1 Hg at 2.73 Å and 4 Cs (3 at 3.99 to 4.11 and 1 at 4.72 Å)", "I4 and I5": "1 Mg at 2.75 to 2.76 Å, 1 Hg at 2.91 to 2.94 Å and 2 Cs at 3.85 to 4.02 Å", "I6": "1 Hg at 2.75 Å and 3 Cs (1 at 3.85, 1 at 3.94 and 1 at 4.21 Å)"}, "lowest_mixture_of_other_formulas": [{"formula": "CsMgI3", "space_group": "P6_3/mmc", "share_of_atoms": 0.5, "formation_energy_eV_per_atom": -1.478, "structure_is_from": "the Materials Project"}, {"formula": "Cs2Hg3I8", "space_group": "Cm", "share_of_atoms": 0.325, "formation_energy_eV_per_atom": -0.801, "structure_is_from": "the Materials Project"}, {"formula": "Cs2HgI4", "space_group": "P2_1/m", "share_of_atoms": 0.175, "formation_energy_eV_per_atom": -1.199, "structure_is_from": "the Materials Project"}], "energy_above_that_mixture_meV_per_atom": 30}, "structure": {"cell": {"a": 7.602, "b": 7.636, "c": 8.016, "alpha": 85.08, "beta": 84.66, "gamma": 83.49}, "sites": [["Cs", "1a", 0, 0, 0], ["Cs", "1a", 0.3344, 0.65, 0.5041], ["Mg", "1a", 0.7058, 0.5057, -0.0026], ["Hg", "1a", 0.8617, 0.3936, 0.4952], ["I", "1a", 0.0642, 0.5039, 0.9612], ["I", "1a", 0.163, 0.1634, 0.5139], ["I", "1a", 0.5042, 0.8155, 0.022], ["I", "1a", 0.6032, 0.2922, 0.7728], ["I", "1a", 0.6334, 0.2692, 0.2688], ["I", "1a", 0.8318, 0.7566, 0.4699]], "relaxed_in": "r²SCAN+rVV10", "before_relaxation": {"source": "a calculated one from the Alexandria database", "space_group": "P1", "cell": {"a": 7.938, "b": 7.969, "c": 8.553, "alpha": 80.26, "beta": 80.16, "gamma": 82.69}, "sites": [["Cs", "1a", 0, 0, 0], ["Cs", "1a", 0.3412, 0.6445, 0.5063], ["Mg", "1a", 0.7072, 0.5099, 0.0085], ["Hg", "1a", 0.8651, 0.3838, 0.503], ["I", "1a", 0.0532, 0.5216, 0.9383], ["I", "1a", 0.1603, 0.1619, 0.532], ["I", "1a", 0.5052, 0.8046, 0.0439], ["I", "1a", 0.6093, 0.3156, 0.8022], ["I", "1a", 0.6582, 0.271, 0.2924], ["I", "1a", 0.8524, 0.7396, 0.4471]]}}, "notes_on_the_results": {"notes": ["Through its 4 I, Mg shares corners with 2 Hg. Through its 4 I, Hg shares corners with 2 Mg. That count leaves out Cs.", "No moments survive from a start with parallel spins.", "The band gap is direct, at Γ."], "on_the_method": {"known_error": "On compounds with a large volume per atom in our tests, it missed measured formation enthalpies by 0.06 eV per atom and volumes by 1.7% on average. Its competing phases and elements may have used any of our builds. Put on one zero, their energies agreed within 0.13 meV per atom in nine of ten, but about one magnetic run in fifty ended in another state."}}, "run_times": {"relaxation_and_ground_state": ["The learned potential PET-MAD, first guess at the structure, which DFT may not use (10 atoms): 14 s on 4 vCPUs (AMD EPYC).", "Our DFT code, r²SCAN+rVV10 single point (10 atoms, 3×3×3 k-mesh, spin-polarised): 16 s on 16 vCPUs (Intel Xeon).", "Our DFT code, r²SCAN+rVV10 single point (10 atoms, 16 k-points): 20 s on 4 vCPUs (Intel Xeon).", "Our DFT code, r²SCAN+rVV10 relaxation, 3 runs (10 atoms): from 14 s (3×3×3 k-mesh, 2 steps) to 28 s (96 k-points, 2 steps) on 16 vCPUs, summing to 58 s.", "Our DFT code, r²SCAN+rVV10 single point with band energies (10 atoms, 3×3×3 k-mesh, bands at 68 k-points): 11 s on 16 vCPUs (AMD EPYC).", "Our DFT code, r²SCAN+rVV10 single point with band energies (10 atoms, 3×3×3 k-mesh, bands at 7 k-points): 30 s on 4 vCPUs (Intel Xeon).", "Our DFT code, r²SCAN+rVV10+SOC single point with band energies, 2 runs (10 atoms, 16 k-points): 12 s (bands at 10 k-points) and 50 s (with a search for the band edges over many further k-points) on 16 vCPUs.", "Together these used 43 vCPU-minutes."]}}